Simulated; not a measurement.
{"formula": "La3Zr", "space_group": "I4/mmm", "property": "optical response and colour of a metal", "method": {"name": "r²SCAN", "program": "dft", "known_error": "In our tests on 21 metals, its reflectance near 633 nm missed the measured one by 4 percentage points in the median, but by 19 to 28 in copper, TiN and AuAl₂, and in an earlier test by 38 in VN."}, "notes": ["The spectrum is that of independent particles, without local fields or spin–orbit coupling. The free electrons' damping isn't calculated, but taken as 0.1 eV. The transitions between bands are smeared by 0.1 eV, and their lifetimes, which would smooth peaks and dips, are left out.", "A reflectance is a flat surface's at normal incidence, and the colour is that of its mirror reflection in daylight. They and ε are means over polarisations. The film is free-standing and has that mean ε, and the sunlight is AM1.5G. The sphere is far smaller than the wavelength, and a value for a range is a mean over photon energy.", "r²SCAN misplaces the f levels of La, so the transitions from or to them are unreliable.", "The lowest plasmon is taken as the first energy at which ε₁ rises through zero with an ε₂ under 2, or under 5 if that zero is sharp. The strongest peak of energy loss can lie far higher. Over 8 eV ε₁ often grazes zero, so the plasmon can be many eV wide, and another zero could have counted. Its energy hasn't been tested against measurement."], "values": {"unscreened_plasma_energy_of_free_electrons_eV": 4.11, "polarisation_of_plasmon_and_onset": "none, as they are those of the mean ε", "lowest_plasmon_eV": 10.36, "interband_onset_eV": null, "reflectance_percent": {"450 nm": 71, "550 nm": 70, "633 nm": 70, "650 nm": 70}, "permittivity_at_633_nm": {"ε1": -15, "ε2": 25}, "interband_ε2": {"0.5 eV": 112, "0.75 eV": 84, "1 eV": 65, "1.25 eV": 45, "1.5 eV": 34, "2 eV": 24, "3 eV": 11, "5 eV": 3.9}, "plasmonic_quality_−ε1/ε2_at_633_nm": 0.61, "colour_CIELAB": {"L*": 87, "a*": 0, "b*": 0, "C*": 0}, "sunlight_absorbed_by_an_opaque_piece_percent": 27, "daylight_through_a_10_nm_film_percent": 17, "width_of_hyperbolic_range_eV": 0.0, "absorption_of_a_small_sphere_in_water_um2_per_um3": {"400 to 700 nm": 12, "700 to 1350 nm": 3.0}, "mean_interband_ε2_from_800_to_2500_nm": 64}, "structure": {"cell": {"a": 5.023, "c": 10.213}, "sites": [["La", "2a", 0, 0, 0], ["La", "4d", 0, 0.5, 0.25], ["Zr", "2b", 0, 0, 0.5]], "relaxed_in": "r²SCAN", "starting_structure": "a calculated one from the Alexandria database"}, "ground_state": {"method": "r²SCAN", "program": "dft", "energy_above_hull_meV_per_atom": 162, "magnetic_order": "none"}, "notes_on_the_results": {"notes": ["With the transitions between bands, the lowest plasmon lies at 10.36 eV, where the mean ε₁ rises through zero and ε₂, with the free electrons' part, is 0.66. By axis, the lowest plasmons are: none under 8 eV across c and 7.78 eV along c.", "The mean ε₂ of the transitions between bands is already over 1 at 0.3 eV, the lowest energy that is looked at, so no onset is given. A clear window, in which it stays under 1 just above the plasmon, is looked for only where the plasmon lies under 5 eV.", "At 633 nm, depending on the polarisation, it reflects 69% across c and 72% along c, a contrast of 2 points by the unrounded values.", "The absorption of a small sphere of it in water has no strong, clear peak between 0.5 and 5 eV, but rises to 135 μm² per μm³ by 5 eV. The sphere's plasmon needs ε₁ near −3.5 and a small ε₂.", "From 7.79 eV to 7.97 eV, ε₁ is negative for one polarisation and positive for another. But to count as hyperbolic it has to be larger in size than ε₂ in both, and no such range is 0.05 eV wide. Within that stretch it comes nearest at 7.88 eV, where ε is −0.83 + 1.2i across c and 0.38 + 1.5i along c."]}, "run_times": {"this_property": ["r²SCAN single point with independent-particle optics (4 atoms, 432 k-points, 101 bands, k·p interpolation between the k-points): 35 s on 4 vCPUs (Intel Xeon)."]}}